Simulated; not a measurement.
{"formula": "Ba6RhO2", "space_group": "C2/m", "property": "plasma frequency and Fermi velocity", "method": {"name": "r²SCAN+rVV10", "program": "The DFT code and BoltzTraP2 26.3.1", "known_error": "In our tests on 28 metals, its plasma frequencies missed the measured ones by 13% in the median and were mostly too high, most of all in the magnets Fe and FeSn, at 1.7 and 2.6 times the measured."}, "notes": ["BoltzTraP2 interpolated the bands from 624 irreducible k-points. The sums over the Fermi surface are at 300 K, without spin–orbit coupling. The plasma frequency is Drude's, unscreened. All electrons are taken to have one mean free path λ, which isn't calculated. Correlations that make electrons heavier are left out.", "These are the figures of the magnetic order that is given, and can change much with that order."], "structure": {"cell": {"a": 14.506, "b": 4.355, "c": 12.163, "beta": 95.23}, "sites": [["Ba", "4i", 0.1115, 0, 0.2422], ["Ba", "4i", 0.1738, 0, 0.5852], ["Ba", "4i", 0.3769, 0, 0.0725], ["Rh", "2a", 0, 0, 0], ["O", "4i", 0.2324, 0, 0.3961]], "relaxed_in": "r²SCAN+rVV10", "starting_structure": "a calculated one from the Alexandria database"}, "values": {"plasma_frequency_eV": 1.18, "rms_fermi_velocity_1e5_m_per_s": 2.24, "resistivity_times_mean_free_path_1e-16_ohm_m2": 94.0, "lowest_plasma_frequency_eV": 0.34, "highest_plasma_frequency_eV": 1.71, "resistivity_times_mean_free_path_along_best_axis_1e-16_ohm_m2": 52.0, "resistivity_times_mean_free_path_along_worst_axis_1e-16_ohm_m2": 517}, "ground_state": {"method": "r²SCAN+rVV10", "program": "dft", "energy_above_hull_meV_per_atom": null, "magnetic_order": "antiferromagnetic"}, "notes_on_the_results": {"notes": ["The plasma frequency is 1.71 eV along b, 1.06 at 2° from a and 0.34 at 2° from the normal to the ab plane, with a root mean square of 1.18. On their own k-mesh, these sums have 0.45 states per eV and atom at the Fermi level.", "The resistivity times λ is 52.0 × 10⁻¹⁶ Ω m² along b, 93.1 at 2° from a and 517 at 2° from the normal to the ab plane, with a harmonic mean of 94.0.", "The remaining notes are on the crystal's structure and ground state.", "The spin density's absolute value adds up to 2.24 μB per formula unit, and the moments within atomic spheres, without their signs, to 0.06. Before it's relaxed, this state lies 15.6 meV per atom below the one without spin. Another pattern of the spins is too close in energy to rank, so the pattern is in doubt, and with it the bands near the Fermi level. DFT often gives a metal weak moments that the real one lacks, so this one's may not be real.", "The lowest ferrimagnetic state lies 5.2 meV per atom above this one, with the full k-points and before either is relaxed.", "The energy above the hull has no value, since the competing phases weren't searched for spins that no one atom holds, which could lower them too. The crystal's state without spin lies at least 99 meV per atom above the hull, by our list of measured and predicted phases in the same method, and perhaps much more."]}, "run_times": {"this_property": ["r²SCAN+rVV10 single point with band energies, 7 runs (18 atoms, 160 k-points, spin-polarised): from 88 s (bands at 34 k-points) to 8.1 min (bands at 624 k-points) on 16 vCPUs (Intel Xeon), summing to 33 min.", "BoltzTraP2, band interpolation and Boltzmann transport, 4 runs (18 atoms, 16 bands): from 3 s (34 irreducible k-points) to 5 s (624 irreducible k-points) on 4 vCPUs (AMD EPYC), summing to 17 s.", "Together these used 8.8 vCPU-hours."]}}